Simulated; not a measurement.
{"formula": "Mg2PdO4", "space_group": "Imma", "property": "Seebeck coefficient against doping and temperature", "of": {"carriers": "holes"}, "method": {"name": "Boltzmann equation at a constant relaxation time, on r²SCAN's bands with spin–orbit coupling", "program": "The DFT code and BoltzTraP2 26.3.1", "known_error": "In our only tests with gaps over 1 eV in r²SCAN, on three oxides and TiCoSb, whose gaps reach 2.2 eV, it fell short of all 14 measured coefficients, typically by a third."}, "notes": ["BoltzTraP2 interpolated the bands from 220 k-points that symmetry leaves distinct, and misses further points near the edges by about 2 meV.", "Each mass is that of one parabolic band with as many holes and the same conductivity or Seebeck coefficient. Those are of the holes alone, and count the undoped crystal's own among them.", "The values without an axis are for grains of all orientations side by side.", "While one sign of carrier conducts, the coefficient depends on how the relaxation time changes with energy, and not on its length. The second set of values has scattering in proportion to the density of states, which in doped crystals missed measurements by more, nearly always falling short, and sometimes had the wrong sign.", "Doping only moves the Fermi level in the static crystal's bands, which is crude at 10²¹ per cm³. Phonon drag and polarons are left out, and whether the crystal can be so doped or so heated isn't calculated."], "caution": "Some of these results are doubtful; see the notes after them.", "structure": {"cell": {"a": 5.928, "b": 6.043, "c": 8.519}, "sites": [["Mg", "4c", 0.25, 0.25, 0.25], ["Mg", "4e", 0, 0.25, 0.6425], ["Pd", "4a", 0, 0, 0], ["O", "8h", 0, 0.0194, 0.2355], ["O", "8i", 0.2265, 0.25, 0.0029]], "relaxed_in": "r²SCAN", "starting_structure": "a calculated one, made by putting other elements into a structure from the Materials Project or the Crystallography Open Database and relaxing it with the learned potential PET-OMat"}, "values": {"net_doping_per_cm3": [1e+18, 1e+19, 1e+20, 1e+21], "seebeck_coefficient_microvolt_per_K": {"300 K": [614, 417, 227, 91], "600 K": [718, 520, 325, 148], "900 K": [278, 560, 374, 184]}, "seebeck_coefficient_with_scattering_by_density_of_states_microvolt_per_K": {"300 K": [551, 354, 168, 43], "600 K": [649, 451, 258, 97], "900 K": [155, 496, 313, 134]}, "seebeck_coefficient_by_axis_microvolt_per_K": {"a": {"300 K": [615, 418, 228, 93], "600 K": [722, 524, 329, 153], "900 K": [424, 568, 377, 187]}, "b": {"300 K": [587, 390, 198, 40], "600 K": [663, 467, 271, 93], "900 K": [-564, 439, 343, 177]}, "c": {"300 K": [618, 421, 232, 95], "600 K": [721, 523, 327, 147], "900 K": [466, 564, 372, 180]}}, "conductivity_over_relaxation_time_1e18_per_ohm_m_s": {"300 K": [0.015, 0.15, 1.4, 13], "600 K": [0.014, 0.14, 1.3, 13], "900 K": [0.022, 0.12, 1.2, 11]}, "conductivity_over_relaxation_time_by_axis_1e18_per_ohm_m_s": {"a": {"300 K": [0.024, 0.24, 2.4, 23], "600 K": [0.023, 0.23, 2.3, 22], "900 K": [0.034, 0.21, 2.1, 20]}, "b": {"300 K": [0.0033, 0.033, 0.31, 1.8], "600 K": [0.0022, 0.022, 0.21, 1.4], "900 K": [0.011, 0.017, 0.15, 1.2]}, "c": {"300 K": [0.016, 0.16, 1.6, 16], "600 K": [0.015, 0.15, 1.5, 15], "900 K": [0.021, 0.14, 1.4, 13]}}, "undoped_seebeck_coefficient_microvolt_per_K": {"600 K": -384, "900 K": -256}, "undoped_seebeck_coefficient_with_scattering_by_density_of_states_microvolt_per_K": {"600 K": -503, "900 K": -324}, "undoped_seebeck_coefficient_by_axis_microvolt_per_K": {"a": {"600 K": -115, "900 K": -75}, "b": {"600 K": -974, "900 K": -723}, "c": {"600 K": -101, "900 K": 7}}, "undoped_conductivity_over_relaxation_time_1e18_per_ohm_m_s": {"600 K": 0.00037, "900 K": 0.021}, "undoped_conductivity_over_relaxation_time_by_axis_1e18_per_ohm_m_s": {"a": {"600 K": 0.00045, "900 K": 0.027}, "b": {"600 K": 0.00035, "900 K": 0.02}, "c": {"600 K": 0.0003, "900 K": 0.016}}, "undoped_carriers_of_each_sign_per_cm3": {"600 K": 8600000000000000.0, "900 K": 5.7e+17}, "fermi_level_below_the_valence_band_top_eV": {"300 K": [-0.12, -0.06, 0.01, 0.13], "600 K": [-0.3, -0.18, -0.05, 0.1], "900 K": [-0.48, -0.32, -0.14, 0.07]}, "conductivity_mass_in_electron_masses": {"300 K": [1.9, 1.9, 2.0, 2.1], "600 K": [2.1, 2.1, 2.1, 2.2], "900 K": [2.3, 2.3, 2.3, 2.5]}, "seebeck_mass_in_electron_masses": {"300 K": [2.5, 2.6, 2.6, 3.2], "600 K": [2.9, 2.9, 2.9, 3.0], "900 K": [2.8, 2.8, 2.8, 2.8]}, "highest_power_factor_over_relaxation_time_1e10_W_per_m_K2_s": {"300 K": 11, "600 K": 28, "900 K": 39}, "doping_at_that_power_factor_per_cm3": {"300 K": 1e+21, "600 K": 1e+21, "900 K": 1e+21}, "seebeck_coefficient_at_that_power_factor_microvolt_per_K": {"300 K": 91, "600 K": 148, "900 K": 184}, "with_a_coefficient_of_at_least_100_microvolt_per_K": {"highest_power_factor_over_relaxation_time_1e10_W_per_m_K2_s": {"300 K": 11}, "doping_at_that_power_factor_per_cm3": {"300 K": 8e+20}, "seebeck_coefficient_at_that_power_factor_microvolt_per_K": {"300 K": 100}}, "gap_of_these_bands_eV": 1.07}, "ground_state": {"method": "r²SCAN", "program": "dft", "energy_above_hull_meV_per_atom": 17, "magnetic_order": "none"}, "notes_on_the_results": {"notes": ["The undoped crystal's own electrons and holes change the coefficient by 10 μV/K or more up to 10¹⁹ per cm³ at 900 K, and the second set's often at heavier doping and lower temperature too. Those values hang on the gap, and on giving electrons and holes the same relaxation time. r²SCAN usually makes a gap too narrow. HSE06 gives these bands a gap of 2.47 eV.", "The bands have a gap of 1.07 eV, against a gap of 1.06 eV without spin–orbit coupling.", "Within 0.3 eV of their top, the valence bands have maxima at the zone-boundary point k = (0, 0, 1) (one valley). Here k is in the reciprocal axes of the conventional cell. Valleys with a barrier of under 15 meV between them count as one.", "The undoped values hang on the gap, and the coefficient above all on the assumption that electrons and holes have the same relaxation time. At 600 K they hold only for a perfect crystal, since a real one's defects can outnumber so few carriers. At 300 K the gap is too wide for the sums to give them.", "The highest power factor is sought among the dopings of 10¹⁷ to 10²¹ per cm³ that give the coefficient the carriers' own sign, and leave the Fermi level within 0.5 eV of the gap. At 300, 600 and 900 K it is still rising at one of those limits. At 300 K its coefficient is under 100 μV/K in size, so the carriers' own conduction of heat would leave a poor thermoelectric.", "The remaining notes are on the crystal's structure and ground state.", "The crystal lies 17 meV per atom above another structure of this formula, one built by analogy with a form of Ni₂PdO₄, in space group Cmmm.", "In our tests on compounds of Rh, Ir, Pd, Pt or Au with oxygen or a halogen, so narrow a gap in r²SCAN was typically 45 to 65% narrower than HSE06's, which may itself be too wide."]}, "run_times": {"this_property": ["r²SCAN+SOC single point with band energies, 2 runs (14 atoms, 4×4×4 k-mesh): 16 s (bands at 37 k-points) and 22 s (bands at 54 k-points) on 16 vCPUs (AMD EPYC).", "r²SCAN+SOC single point with band energies (14 atoms, 4×4×4 k-mesh, bands at 165 k-points): 4 s on one H100 GPU.", "BoltzTraP2, band interpolation and Boltzmann transport (14 atoms, 10 bands, 220 irreducible k-points): 7 s on 4 vCPUs (Intel Xeon).", "BoltzTraP2, band interpolation and search for valleys (14 atoms, 10 bands, 220 irreducible k-points): 3 s on 4 vCPUs (Intel Xeon).", "Together these used 11 vCPU-minutes and 4 s of an H100."]}}